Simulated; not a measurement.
{"formula": "Mg2Zr3Pd3", "space_group": "P6_3/mcm", "property": "electron–phonon coupling and superconductivity", "method": {"name": "Harmonic phonons and their coupling to the electrons by linear response in r²SCAN, without spin–orbit coupling, and then the isotropic Eliashberg equations, with an assumed μ* of 0.13, the conventional value (arXiv:cond-mat/9604124), which we take at the phonons' root mean square energy", "program": "dft", "known_error": "In our tests on 39 superconductors it gave 0.3 to 5.5 times the measured transition temperature, and typically 1.3 times, on 20 its λ was typically 1.5 times the value inferred from experiment, and a few metals that hardly superconduct, or don't, got transitions of up to 12 K."}, "notes": ["The mesh of phonons stands for a supercell 16 Å wide. The electrons' smearing of 0.4 eV, with which the phonons were calculated, can hide a weak charge-density wave. For the sums over the Fermi surface, the phonons and their coupling were interpolated onto a much denser mesh.", "Our own script gets the gap at 0 K, which is Δ and not 2Δ, from the isotropic transition by Mitrović's fit, the coherence length from that gap, and the penetration depth from λ and the plasma energy, as means over directions for a crystal without defects."], "caution": "Some of these results are doubtful; see the notes after them.", "values": {"electron_phonon_coupling_lambda": 0.99, "lambda_by_the_element_that_moves": {"Mg": 0.05, "Zr": 0.43, "Pd": 0.51}, "three_lowest_branches_share_of_lambda_percent": 15, "most_strongly_coupled_share_of_the_zone_that_gives_half_of_lambda_percent": 46, "superconducting_temperature_K": 8.2, "superconducting_temperature_at_other_mu_star_K": {"0.10": 9.8, "0.16": 6.6}, "superconducting_temperature_anisotropic_K": 9.8, "superconducting_temperature_by_mcmillans_formula_K": 8.3, "superconducting_temperature_by_allen_and_dynes_formula_K": 8.7, "superconducting_gap_meV": 1.4, "gap_spread_percent": 54, "london_penetration_depth_nm": 97, "coherence_length_nm": 18, "sommerfeld_coefficient_with_phonon_enhancement_mJ_per_K2_per_mol_of_formula_units": 44, "states_of_both_spins_at_fermi_level_per_eV_per_atom": 1.16, "plasma_energy_eV": 2.9, "root_mean_square_fermi_speed_1e6_m_per_s": 0.23, "coupling_weighted_logarithmic_mean_phonon_energy_meV": 12, "coupling_weighted_root_mean_square_phonon_energy_meV": 14, "lambda_times_mean_square_phonon_energy_meV2": 200, "phonon_energy_below_which_half_of_lambda_lies_meV": 14, "highest_phonon_energy_meV": 50}, "structure": {"cell": {"a": 7.972, "c": 5.473}, "sites": [["Mg", "4d", "1/3", "2/3", 0], ["Zr", "6g", 0.2487, 0, 0.25], ["Pd", "6g", 0.6038, 0, 0.25]], "relaxed_in": "r²SCAN", "starting_structure": "a guess, made by putting other elements into another crystal's structure, and relaxing or resizing it with learned potentials"}, "ground_state": {"method": "r²SCAN", "program": "dft", "energy_above_hull_meV_per_atom": 2, "magnetic_order": "none"}, "notes_on_the_results": {"notes": ["The density of states is averaged over much less than 0.1 eV, and a mean over that range differs from it.", "The anisotropic transition temperature is from equations that let the gap vary over the Fermi surface, and follow the density of states away from the Fermi level. At a quarter of that temperature, the middle 90% of the states at the Fermi level have gaps of 1.09 to 1.93 meV, a spread of 54% of their mean.", "With an eighth of the points on the mesh for the Fermi surface, λ comes out within 1%, and the transition within 0.1 K. The full mesh's density of states is within 3% of the converged one. The phonons' own mesh wasn't refined. At q = (0, 0, 0.5) and q = (0.5, 0, 0.5) in the reciprocal axes of the cell that is given, where a distortion would double the primitive cell, the phonons are merely interpolated, so an instability there could be missed.", "The Fermi level lies on a narrow peak, where the density of states is 46% above its mean over about 0.2 eV either way. The smeared phonons don't feel that peak, and scattering would wash it out, so λ may be too high. Spin fluctuations are left out, and if they are strong here they would lower the transition, or remove it."]}, "run_times": {"this_property": ["r²SCAN single point, 2 runs (16 atoms): 15 s (45 k-points) and 46 s (441 k-points) on 4 vCPUs (Intel Xeon).", "r²SCAN relaxation (16 atoms, 175 k-points, 2 steps): 10 s on 16 vCPUs (Intel Xeon).", "r²SCAN DFPT electron–phonon coupling with its ground state, Boltzmann resistivity and Eliashberg equations (16 atoms, 96 k-points, 12-point q-mesh, 2,592-point fine k- and q-mesh): 32 min on 60 vCPUs (Intel Xeon).", "Together these used 32 vCPU-hours."]}}